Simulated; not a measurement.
{"formula": "Bi17W3O34", "space_group": "P1", "property": "electric field gradients and quadrupole couplings", "method": {"name": "r²SCAN+U (U = 3 eV on W)", "program": "dft", "known_error": "In our tests on 74 crystals, none a known magnet or with a U, 83 quadrupole couplings lay typically 10% from the measured ones, but small ones can be far off, and in four salts with nearly degenerate d orbitals Fe's Mössbauer splittings were mostly 1.6 to 3 times too large."}, "notes": ["The gradients are for atoms at rest. Vzz is the tensor's principal value of largest size. A coupling is the size of eQVzz/h, for the isotope's tabulated quadrupole moment Q (Stone, IAEA, INDC(NDS)-0833, 2021, and for Bi arXiv:2503.19488). A site's number counts its element's sites in the structure's order. The gradients are calculated with harder PAW data than usual, which can change the gradients at elements other than Bi by about a tenth.", "Spin–orbit coupling is left out, which can move the gradients at and beside Bi and W. In our tests it moved some heavy elements' by next to nothing, and Bi's in Bi₂Se₃ by over half.", "The gradients are those of the magnetic state, whose order, uneven filling of the orbitals or slight distortion can give a site a gradient or an asymmetry that the structure's symmetry forbids. Where it makes a site's atoms differ, the largest is given. An NQR line leaves out the hyperfine field of that order, which would split it.", "The remaining notes are on the crystal's structure and ground state.", "With spin–orbit coupling a gap in r²SCAN+U is usually too narrow, so it needn't be nearer the real one than the gap without.", "r²SCAN+U can choose the wrong magnetic order, or give one to a crystal that really has none."], "caution": "Some of these results are doubtful; see the notes after them.", "values": {"sites": {"Bi1": {"Vzz_1e21_V_per_m2": -106, "asymmetry": 0.12, "Vzz_axis": "at 70° to its shortest bond (to O)", "isotope": "209Bi", "quadrupole_coupling_size_MHz": 1081, "highest_NQR_line_MHz": 180}, "Bi2": {"Vzz_1e21_V_per_m2": -14.0, "asymmetry": 0.53, "Vzz_axis": "at 21° to its shortest bond (to O)", "isotope": "209Bi", "quadrupole_coupling_size_MHz": 143, "highest_NQR_line_MHz": 23.3}, "Bi3": {"Vzz_1e21_V_per_m2": -52.7, "asymmetry": 0.15, "Vzz_axis": "at 33° to its shortest bond (to O)", "isotope": "209Bi", "quadrupole_coupling_size_MHz": 538, "highest_NQR_line_MHz": 89.4}, "Bi4": {"Vzz_1e21_V_per_m2": -49.0, "asymmetry": 0.6, "Vzz_axis": "at 37° to its shortest bond (to O)", "isotope": "209Bi", "quadrupole_coupling_size_MHz": 500, "highest_NQR_line_MHz": 80.9}, "Bi5": {"Vzz_1e21_V_per_m2": 23.3, "asymmetry": 0.27, "Vzz_axis": "at 66° to its shortest bond (to O)", "isotope": "209Bi", "quadrupole_coupling_size_MHz": 238, "highest_NQR_line_MHz": 39.4}, "Bi6": {"Vzz_1e21_V_per_m2": -27.2, "asymmetry": 0.99, "isotope": "209Bi", "quadrupole_coupling_size_MHz": 277, "highest_NQR_line_MHz": 42.3}, "Bi7": {"Vzz_1e21_V_per_m2": -41.9, "asymmetry": 0.37, "Vzz_axis": "at 14° to its shortest bond (to O)", "isotope": "209Bi", "quadrupole_coupling_size_MHz": 427, "highest_NQR_line_MHz": 70.4}, "Bi8": {"Vzz_1e21_V_per_m2": -41.8, "asymmetry": 0.13, "Vzz_axis": "at 33° to its shortest bond (to O)", "isotope": "209Bi", "quadrupole_coupling_size_MHz": 427, "highest_NQR_line_MHz": 71.0}, "Bi9": {"Vzz_1e21_V_per_m2": -55.5, "asymmetry": 0.93, "Vzz_axis": "at 32° to its shortest bond (to O)", "isotope": "209Bi", "quadrupole_coupling_size_MHz": 567, "highest_NQR_line_MHz": 87.5}, "Bi10": {"Vzz_1e21_V_per_m2": -17.6, "asymmetry": 0.68, "Vzz_axis": "towards a neighbouring O", "isotope": "209Bi", "quadrupole_coupling_size_MHz": 180, "highest_NQR_line_MHz": 28.8}, "Bi11": {"Vzz_1e21_V_per_m2": -41.3, "asymmetry": 0.14, "Vzz_axis": "at 37° to its shortest bond (to O)", "isotope": "209Bi", "quadrupole_coupling_size_MHz": 422, "highest_NQR_line_MHz": 70.2}, "Bi12": {"Vzz_1e21_V_per_m2": -36.6, "asymmetry": 0.88, "Vzz_axis": "at 35° to its shortest bond (to O)", "isotope": "209Bi", "quadrupole_coupling_size_MHz": 373, "highest_NQR_line_MHz": 58.1}, "Bi13": {"Vzz_1e21_V_per_m2": -48.6, "asymmetry": 0.39, "Vzz_axis": "towards a neighbouring O", "isotope": "209Bi", "quadrupole_coupling_size_MHz": 496, "highest_NQR_line_MHz": 81.7}, "Bi14": {"Vzz_1e21_V_per_m2": -33.4, "asymmetry": 0.82, "Vzz_axis": "at 26° to its shortest bond (to O)", "isotope": "209Bi", "quadrupole_coupling_size_MHz": 341, "highest_NQR_line_MHz": 53.7}, "Bi15": {"Vzz_1e21_V_per_m2": -49.4, "asymmetry": 0.23, "Vzz_axis": "at 20° to its shortest bond (to O)", "isotope": "209Bi", "quadrupole_coupling_size_MHz": 504, "highest_NQR_line_MHz": 83.7}, "Bi16": {"Vzz_1e21_V_per_m2": 32.4, "asymmetry": 0.42, "Vzz_axis": "at 85° to its shortest bond (to O)", "isotope": "209Bi", "quadrupole_coupling_size_MHz": 330, "highest_NQR_line_MHz": 54.3}, "Bi17": {"Vzz_1e21_V_per_m2": -45.6, "asymmetry": 0.25, "Vzz_axis": "at 33° to its shortest bond (to O)", "isotope": "209Bi", "quadrupole_coupling_size_MHz": 465, "highest_NQR_line_MHz": 77.2}, "W1": {"Vzz_1e21_V_per_m2": 9.7, "asymmetry": 0.99}, "W2": {"Vzz_1e21_V_per_m2": -24.5, "asymmetry": 0.5}, "W3": {"Vzz_1e21_V_per_m2": -23.6, "asymmetry": 0.97}, "O1": {"Vzz_1e21_V_per_m2": -0.89, "asymmetry": 0.85, "isotope": "17O", "quadrupole_coupling_size_MHz": 0.549, "highest_NQR_line_MHz": 0.149}, "O2": {"Vzz_1e21_V_per_m2": -5.57, "asymmetry": 0.47, "isotope": "17O", "quadrupole_coupling_size_MHz": 3.45, "highest_NQR_line_MHz": 0.995}, "O3": {"Vzz_1e21_V_per_m2": -9.04, "asymmetry": 0.66, "isotope": "17O", "quadrupole_coupling_size_MHz": 5.6, "highest_NQR_line_MHz": 1.57}, "O4": {"Vzz_1e21_V_per_m2": -4.17, "asymmetry": 0.47, "isotope": "17O", "quadrupole_coupling_size_MHz": 2.58, "highest_NQR_line_MHz": 0.745}, "O5": {"Vzz_1e21_V_per_m2": -6.82, "asymmetry": 0.98, "isotope": "17O", "quadrupole_coupling_size_MHz": 4.22, "highest_NQR_line_MHz": 1.12}, "O6": {"Vzz_1e21_V_per_m2": -2.42, "asymmetry": 0.19, "isotope": "17O", "quadrupole_coupling_size_MHz": 1.5, "highest_NQR_line_MHz": 0.447}, "O7": {"Vzz_1e21_V_per_m2": 6.68, "asymmetry": 0.2, "isotope": "17O", "quadrupole_coupling_size_MHz": 4.13, "highest_NQR_line_MHz": 1.23}, "O8": {"Vzz_1e21_V_per_m2": -6.27, "asymmetry": 0.82, "isotope": "17O", "quadrupole_coupling_size_MHz": 3.88, "highest_NQR_line_MHz": 1.06}, "O9": {"Vzz_1e21_V_per_m2": 4.71, "asymmetry": 0.33, "isotope": "17O", "quadrupole_coupling_size_MHz": 2.91, "highest_NQR_line_MHz": 0.856}, "O10": {"Vzz_1e21_V_per_m2": -1.23, "asymmetry": 0.17, "isotope": "17O", "quadrupole_coupling_size_MHz": 0.762, "highest_NQR_line_MHz": 0.227}, "O11": {"Vzz_1e21_V_per_m2": -6.18, "asymmetry": 0.72, "isotope": "17O", "quadrupole_coupling_size_MHz": 3.82, "highest_NQR_line_MHz": 1.06}, "O12": {"Vzz_1e21_V_per_m2": -2.36, "asymmetry": 0.69, "isotope": "17O", "quadrupole_coupling_size_MHz": 1.46, "highest_NQR_line_MHz": 0.407}, "O13": {"Vzz_1e21_V_per_m2": 3.54, "asymmetry": 0.83, "isotope": "17O", "quadrupole_coupling_size_MHz": 2.19, "highest_NQR_line_MHz": 0.596}, "O14": {"Vzz_1e21_V_per_m2": 1.4, "asymmetry": 0.78, "isotope": "17O", "quadrupole_coupling_size_MHz": 0.867, "highest_NQR_line_MHz": 0.238}, "O15": {"Vzz_1e21_V_per_m2": 6.13, "asymmetry": 0.48, "isotope": "17O", "quadrupole_coupling_size_MHz": 3.8, "highest_NQR_line_MHz": 1.09}, "O16": {"Vzz_1e21_V_per_m2": 6.3, "asymmetry": 0.5, "isotope": "17O", "quadrupole_coupling_size_MHz": 3.9, "highest_NQR_line_MHz": 1.12}, "O17": {"Vzz_1e21_V_per_m2": 4.12, "asymmetry": 0.84, "isotope": "17O", "quadrupole_coupling_size_MHz": 2.55, "highest_NQR_line_MHz": 0.692}, "O18": {"Vzz_1e21_V_per_m2": 3.35, "asymmetry": 0.26, "isotope": "17O", "quadrupole_coupling_size_MHz": 2.08, "highest_NQR_line_MHz": 0.615}, "O19": {"Vzz_1e21_V_per_m2": 3.02, "asymmetry": 0.28, "isotope": "17O", "quadrupole_coupling_size_MHz": 1.87, "highest_NQR_line_MHz": 0.552}, "O20": {"Vzz_1e21_V_per_m2": -6.35, "asymmetry": 0.8, "isotope": "17O", "quadrupole_coupling_size_MHz": 3.93, "highest_NQR_line_MHz": 1.07}, "O21": {"Vzz_1e21_V_per_m2": -6.05, "asymmetry": 0.64, "isotope": "17O", "quadrupole_coupling_size_MHz": 3.74, "highest_NQR_line_MHz": 1.05}, "O22": {"Vzz_1e21_V_per_m2": 6.88, "asymmetry": 0.17, "isotope": "17O", "quadrupole_coupling_size_MHz": 4.26, "highest_NQR_line_MHz": 1.27}, "O23": {"Vzz_1e21_V_per_m2": -7.76, "asymmetry": 0.8, "isotope": "17O", "quadrupole_coupling_size_MHz": 4.8, "highest_NQR_line_MHz": 1.31}, "O24": {"Vzz_1e21_V_per_m2": 3.33, "asymmetry": 0.62, "isotope": "17O", "quadrupole_coupling_size_MHz": 2.06, "highest_NQR_line_MHz": 0.581}, "O25": {"Vzz_1e21_V_per_m2": 3.23, "asymmetry": 0.18, "isotope": "17O", "quadrupole_coupling_size_MHz": 2.0, "highest_NQR_line_MHz": 0.595}, "O26": {"Vzz_1e21_V_per_m2": 4.64, "asymmetry": 0.43, "isotope": "17O", "quadrupole_coupling_size_MHz": 2.87, "highest_NQR_line_MHz": 0.834}, "O27": {"Vzz_1e21_V_per_m2": -8.02, "asymmetry": 0.03, "isotope": "17O", "quadrupole_coupling_size_MHz": 4.96, "highest_NQR_line_MHz": 1.49}, "O28": {"Vzz_1e21_V_per_m2": -2.45, "asymmetry": 0.33, "isotope": "17O", "quadrupole_coupling_size_MHz": 1.52, "highest_NQR_line_MHz": 0.446}, "O29": {"Vzz_1e21_V_per_m2": 4.02, "asymmetry": 0.8, "isotope": "17O", "quadrupole_coupling_size_MHz": 2.49, "highest_NQR_line_MHz": 0.68}, "O30": {"Vzz_1e21_V_per_m2": 5.41, "asymmetry": 0.75, "isotope": "17O", "quadrupole_coupling_size_MHz": 3.35, "highest_NQR_line_MHz": 0.924}, "O31": {"Vzz_1e21_V_per_m2": 6.33, "asymmetry": 0.88, "isotope": "17O", "quadrupole_coupling_size_MHz": 3.92, "highest_NQR_line_MHz": 1.06}, "O32": {"Vzz_1e21_V_per_m2": 8.32, "asymmetry": 0.71, "isotope": "17O", "quadrupole_coupling_size_MHz": 5.15, "highest_NQR_line_MHz": 1.43}, "O33": {"Vzz_1e21_V_per_m2": 6.44, "asymmetry": 0.33, "isotope": "17O", "quadrupole_coupling_size_MHz": 3.98, "highest_NQR_line_MHz": 1.17}, "O34": {"Vzz_1e21_V_per_m2": -3.83, "asymmetry": 0.58, "isotope": "17O", "quadrupole_coupling_size_MHz": 2.37, "highest_NQR_line_MHz": 0.673}}}, "structure": {"cell": {"a": 10.409, "b": 10.31, "c": 10.463, "alpha": 105.02, "beta": 107.7, "gamma": 114.88}, "sites": [["Bi", "1a", 0, 0, 0], ["Bi", "1a", 0.0461, 0.141, 0.714], ["Bi", "1a", 0.1342, 0.336, 0.4837], ["Bi", "1a", 0.1644, 0.4598, 0.1419], ["Bi", "1a", 0.2079, 0.617, 0.827], ["Bi", "1a", 0.2891, 0.9001, 0.1972], ["Bi", "1a", 0.371, 0.0763, 0.956], ["Bi", "1a", 0.4278, 0.2595, 0.6619], ["Bi", "1a", 0.4645, 0.3673, 0.3469], ["Bi", "1a", 0.5492, 0.6835, 0.7397], ["Bi", "1a", 0.6258, 0.8243, 0.465], ["Bi", "1a", 0.6573, 0.9481, 0.1341], ["Bi", "1a", 0.7312, 0.1319, 0.8724], ["Bi", "1a", 0.8122, 0.41, 0.2472], ["Bi", "1a", 0.8657, 0.5635, 0.9375], ["Bi", "1a", 0.904, 0.7059, 0.6154], ["Bi", "1a", 0.9679, 0.8967, 0.3386], ["W", "1a", 0.2954, 0.7987, 0.544], ["W", "1a", 0.5315, 0.522, 1.0191], ["W", "1a", 0.7026, 0.2084, 0.5274], ["O", "1a", 0.0822, 0.7006, 0.4701], ["O", "1a", 0.1003, 0.9672, 0.8402], ["O", "1a", 0.1146, 0.3607, 0.6817], ["O", "1a", 0.1666, 0.1443, 0.528], ["O", "1a", 0.175, 0.6055, 0.0323], ["O", "1a", 0.2936, 0.6277, 0.6265], ["O", "1a", 0.2836, 0.6579, 0.3642], ["O", "1a", 0.3398, 0.1264, 0.1717], ["O", "1a", 0.3573, 0.9253, 0.7423], ["O", "1a", 0.3305, 0.9557, 0.4864], ["O", "1a", 0.3388, 0.8797, 1.0057], ["O", "1a", 0.3678, 0.3195, 0.8491], ["O", "1a", 0.3915, 0.4145, 0.5679], ["O", "1a", 0.4364, 0.4872, 0.1331], ["O", "1a", 0.4367, 0.63, 0.9304], ["O", "1a", 0.5463, 0.2631, 0.4825], ["O", "1a", 0.548, 0.8774, 0.6318], ["O", "1a", 0.5659, 1.0162, 0.3543], ["O", "1a", 0.6301, 0.5373, 0.8571], ["O", "1a", 0.649, 0.1597, 0.1174], ["O", "1a", 0.693, 0.7099, 0.6035], ["O", "1a", 0.6626, 0.4411, 0.0758], ["O", "1a", 0.6952, 0.4846, 0.3734], ["O", "1a", 0.7074, 0.7339, 0.1529], ["O", "1a", 0.7355, 0.2789, 0.7236], ["O", "1a", 0.7292, 0.9534, 0.9632], ["O", "1a", 0.7958, 0.0852, 0.5826], ["O", "1a", 0.8468, 0.3378, 0.4933], ["O", "1a", 0.8847, 0.8859, 0.5043], ["O", "1a", 0.9221, 0.3783, 0.0868], ["O", "1a", 0.907, 0.0607, 0.2951], ["O", "1a", 0.9189, 0.6083, 0.7729], ["O", "1a", 0.9533, 0.164, 0.8886], ["O", "1a", 1.0277, 0.8249, 0.0932]], "relaxed_in": "r²SCAN+U (U = 3 eV on W)", "starting_structure": "a calculated one from the Materials Project"}, "ground_state": {"method": "r²SCAN+U", "program": "dft", "energy_above_hull_meV_per_atom": 68, "magnetic_order": "ferromagnetic", "kind_of_order_is_decided_in_this_method": false}, "notes_on_the_results": {"notes": ["By Löwdin's projections, Bi1's p orbital along the axis of Vzz holds 1.02 electrons, and the two across it 0.53 each on average; Bi3's p orbital along the axis of Vzz holds 0.69 electrons, and the two across it 0.53 each on average; Bi9's p orbital along the axis of Vzz holds 0.69 electrons, and the two across it 0.53 each on average. These counts move charge from anions to cations, so they compare only between sites with like neighbours, and to about 0.03 electron. In our tests such counts followed large changes of a gradient, but not always those of about 10%.", "Where the asymmetry is near 1, Vzz's sign and axis say little.", "The remaining notes are on the crystal's structure and ground state.", "The crystal's relaxation moved far from the starting structure.", "Started from a learned potential's guess instead, DFT relaxes the crystal into another form, with space group P1 and 16.14 Å³ per atom, which is 9 meV per atom lower.", "Another structure of this formula, one from the Materials Project in space group P1 too but with its atoms arranged differently, lies 19 meV per atom below the crystal.", "The magnetic order is undecided, since no order with opposed spins was tried.", "The ground state's band edges weren't searched for again with spin–orbit coupling, so its gap with that may be too wide.", "Where a spin is spread over several atoms, as here, the gap in r²SCAN+U was mostly from a tenth to nearly all of HSE06's in our tests."]}, "run_times": {"this_property": ["r²SCAN+U single point with electric field gradients (54 atoms, 4×4×4 k-mesh, spin-polarised, 800 eV cutoff): 24 min on 32 vCPUs (AMD EPYC).", "r²SCAN+U single point (54 atoms, 4×4×4 k-mesh, spin-polarised): 11 min on 16 vCPUs (AMD EPYC).", "Together these used 15 vCPU-hours."]}}